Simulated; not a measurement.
{"formula": "Sr2YPt4Ge3", "space_group": "P-4m2", "property": "relaxed structure and formation energy", "method": {"name": "r²SCAN", "program": "our DFT code", "known_error": "On alloys and other crystals with few anions or none in our tests, it missed measured formation enthalpies by 0.05 eV per atom and volumes by 1.5% on average. Its competing phases and elements may have used any of our builds. Put on one zero, their energies agreed within 0.13 meV per atom in nine of ten, but about one magnetic run in fifty ended in another state."}, "notes": ["A learned potential took the relaxation's first steps, and DFT finished it. No distortion of lower symmetry was looked for, except any that an order of spins or orbitals brings, so the crystal may be unstable against one.", "The values with spin–orbit coupling rest on a further run, with no atom moved. All the others leave it out. In our tests on six compounds, our DFT code and VASP differed by 0.01 eV per atom on average in the coupling's effect on the formation energy.", "The hull is built from a list of measured and predicted phases of these elements, in the same method. Most of those were relaxed by a learned potential and then loosely by DFT, which in a few left the potential's cell as it was.", "In our tests the cohesive energies of 22 transition metals missed by 0.4 eV per atom on average, and a compound carries its elements' errors in proportion.", "The states at the Fermi level are averaged over about 0.1 eV.", "A label such as Pt1 counts that element's sites, in the structure's order.", "Our list of phases has no other structure of this formula, so none was compared."], "structure": {"cell": {"a": 4.384, "c": 10.962}, "sites": [["Sr", "2g", 0, 0.5, 0.2693], ["Y", "1a", 0, 0, 0], ["Pt", "1c", 0.5, 0.5, 0.5], ["Pt", "1d", 0, 0, 0.5], ["Pt", "2g", 0, 0.5, 0.843], ["Ge", "1b", 0.5, 0.5, 0], ["Ge", "2g", 0, 0.5, 0.6177]], "relaxed_in": "r²SCAN", "before_relaxation": {"source": "a calculated one from the Alexandria database", "space_group": "P-4m2", "cell": {"a": 4.425, "c": 11.025}, "sites": [["Sr", "2g", 0, 0.5, 0.2694], ["Y", "1a", 0, 0, 0], ["Pt", "1c", 0.5, 0.5, 0.5], ["Pt", "1d", 0, 0, 0.5], ["Pt", "2g", 0, 0.5, 0.8431], ["Ge", "1b", 0.5, 0.5, 0], ["Ge", "2g", 0, 0.5, 0.6171]]}}, "values": {"formation_energy_eV_per_atom": -0.929, "energy_above_hull_meV_per_atom": 109, "cohesive_energy_eV_per_atom": 5.14, "band_gap_eV": 0.0, "states_at_fermi_level_per_eV_per_atom": 0.4, "unenhanced_sommerfeld_coefficient_mJ_per_K2_per_mol_of_atoms": 0.95, "density_g_per_cm3": 9.95, "volume_Å3_per_atom": 21.07, "magnetic_order": "none", "formation_energy_with_spin_orbit_eV_per_atom": -0.903, "band_gap_with_spin_orbit_eV": 0.0, "states_at_fermi_level_with_spin_orbit_per_eV_per_atom": 0.42, "dimensions_of_bonding": 3, "is_polar": false, "nearest_neighbours_Å": {"Pt–Ge": 2.47, "Y–Pt": 2.79, "Sr–Pt": 3.34}, "neighbours": {"Sr": "8 Pt (4 at 3.34 and 4 at 3.35 Å), 6 Ge (4 at 3.34 and 2 at 3.68 Å) and 2 Y at 3.68 Å [1 more Ge at 3.82 Å]", "Y": "4 Pt at 2.79 Å, 4 Ge at 3.10 Å and 4 Sr at 3.68 Å [distorted cuboctahedron]", "Pt1 and Pt2": "4 Ge at 2.54 Å, 4 Pt at 3.10 Å and 4 Sr at 3.35 Å", "Pt3": "3 Ge (1 at 2.47 and 2 at 2.79 Å), 2 Y at 2.79 Å and 4 Sr at 3.34 Å", "Ge1": "4 Pt at 2.79 Å, 4 Y at 3.10 Å and 4 Sr at 3.68 Å [distorted cuboctahedron]", "Ge2": "5 Pt (1 at 2.47 and 4 at 2.54 Å) and 4 Sr at 3.34 Å [1 more Sr at 3.82 Å]"}, "lowest_mixture_of_other_formulas": [{"formula": "SrPtGe", "space_group": "P2_13", "share_of_atoms": 0.6, "formation_energy_eV_per_atom": -0.996, "structure_is_from": "the Materials Project"}, {"formula": "YPt2Ge", "space_group": "Pnma", "share_of_atoms": 0.4, "formation_energy_eV_per_atom": -1.101, "structure_is_by_analogy": true}], "energy_above_that_mixture_meV_per_atom": 109}, "notes_on_the_results": {"notes": ["The formation energy is relative to fcc Sr (ferromagnetic in r²SCAN, unlike the real metal; the moments lower that metal by about 8 meV per Sr atom), hcp Y (ferromagnetic in r²SCAN, unlike the real metal; the moments lower that metal by about 40 meV per Y atom), fcc Pt and diamond Ge.", "No lower state came from starting with parallel or opposed spins."]}, "run_times": {"relaxation_and_ground_state": ["The learned potential PET-MAD, first guess at the structure, which DFT may not use (10 atoms): 11 s on 4 vCPUs (Intel Xeon).", "Our DFT code, r²SCAN single point, 8 runs: from 10 s (10 atoms, 144 k-points, light settings) to 40 s (20 atoms, 72 k-points, spin-polarised, light settings) on 4 vCPUs (AMD EPYC), summing to 2.8 min.", "Our DFT code, r²SCAN single point, 2 runs (20 atoms, 72 k-points, spin-polarised, light settings): 19 to 22 s each on 16 vCPUs (AMD EPYC).", "Our DFT code, r²SCAN relaxation (10 atoms, 196 k-points, 5 steps): 8 s on 16 vCPUs (AMD EPYC).", "Our DFT code, r²SCAN single point with band energies (10 atoms, 256 k-points, bands at 121 k-points): 19 s on 16 vCPUs (AMD EPYC).", "Our DFT code, r²SCAN single point with density of states (10 atoms, 147 k-points, 1,176-point k-mesh for the density of states): 19 s on 16 vCPUs (AMD EPYC).", "Our DFT code, r²SCAN+SOC single point with density of states (10 atoms, 147 k-points, 1,176-point k-mesh for the density of states): 53 s on 16 vCPUs (AMD EPYC).", "Together these used 49 vCPU-minutes."]}}